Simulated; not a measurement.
{"formula": "RhIn6Ge2", "space_group": "P-62m", "property": "electric field gradients and quadrupole couplings", "method": {"name": "r²SCAN", "program": "dft", "known_error": "In our tests on 74 crystals, 83 quadrupole couplings of various elements lay typically 10% from the measured ones, and within 25% four times in five, though small ones can be far off."}, "notes": ["The gradients are for atoms at rest. Vzz is the tensor's principal value of largest size. A coupling is the size of eQVzz/h, for the isotope's tabulated quadrupole moment Q (Stone, IAEA, INDC(NDS)-0833, 2021). A site's number counts its element's sites in the structure's order.", "Spin–orbit coupling is left out, which can move the gradients at and beside In. In our tests it moved some heavy elements' by next to nothing, and Bi's in Bi₂Se₃ by over half."], "caution": "Some of these results are doubtful; see the notes after them.", "values": {"sites": {"Rh": {"Vzz_1e21_V_per_m2": 3.32, "asymmetry": 0.0}, "In1": {"Vzz_1e21_V_per_m2": -13.1, "asymmetry": 0.12, "Vzz_axis": "at right angles to c (towards a neighbouring Rh)", "isotope": "115In", "quadrupole_coupling_size_MHz": 244, "highest_NQR_line_MHz": 40.6}, "In2": {"Vzz_1e21_V_per_m2": 5.63, "asymmetry": 0.77, "Vzz_axis": "at right angles to c", "isotope": "115In", "quadrupole_coupling_size_MHz": 105, "highest_NQR_line_MHz": 16.6}, "Ge": {"Vzz_1e21_V_per_m2": 3.0, "asymmetry": 0.0, "isotope": "73Ge", "quadrupole_coupling_size_MHz": 14.2, "highest_NQR_line_MHz": 2.37}}}, "structure": {"cell": {"a": 7.425, "c": 4.153}, "sites": [["Rh", "1a", 0, 0, 0], ["In", "3f", 0.3793, 0, 0], ["In", "3g", 0.748, 0, 0.5], ["Ge", "2d", "1/3", "2/3", 0.5]], "relaxed_in": "r²SCAN", "starting_structure": "a calculated one from the Alexandria database"}, "ground_state": {"method": "r²SCAN", "program": "dft", "energy_above_hull_meV_per_atom": 103, "magnetic_order": "none"}, "notes_on_the_results": {"notes": ["By Löwdin's projections, In1's p orbital along the axis of Vzz holds 0.64 electrons, and the two across it 0.49 each on average; In2's p orbital along the axis of Vzz holds 0.58 electrons, and the two across it 0.64 each on average. These counts move charge from anions to cations, so they compare only between sites with like neighbours, and to about 0.03 electron. In our tests an imbalance of under 0.2 electron followed the gradient poorly.", "At Rh and Ge, a coarser mesh of k-points may change the gradient by up to a quarter, or by 0.04 × 10²¹ V/m² where it is small."]}, "run_times": {"this_property": ["r²SCAN single point with electric field gradients (9 atoms, 2,420 k-points): 14 s on 16 vCPUs (AMD EPYC).", "r²SCAN single point with electric field gradients (9 atoms, 1,215 k-points): 27 s on 4 vCPUs (AMD EPYC).", "r²SCAN single point (9 atoms, 588 k-points): 21 s on 4 vCPUs (AMD EPYC).", "Together these used 6.9 vCPU-minutes."]}}